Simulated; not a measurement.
{"step": "CCH2CHCCCH2CHC* → CCHCH2CCCHCHC* + H*", "face": "Ir(111)", "about": "Part of a network of reactions for the thermal atomic layer deposition of Ir on itself. The slab was cut from the crystal at rev-vdW-DF2's lattice (a = 3.859 Å), and is 11.1 Å thick, with its lowest 67% of atoms held. In rev-vdW-DF2's tests of this slab with Cl, CO and an adatom, a finer k-mesh than the energies' moved an energy of adsorption by up to 0.02 eV (1.0%), a wider cell (where the site was the same) by 0.05 eV (2.3%), and more held layers by 0.06 eV (2.9%), where the percentages are of those energies' mean size.", "method": "Plane-wave PAW DFT in our DFT code. rev-vdW-DF2 made the structures and vibrations, from starts that learned potentials proposed, and r²SCAN+rVV10, optB88-vdW and RPBE are single points on those structures. optB88-vdW is close kin to rev-vdW-DF2, so their agreement shows little, and RPBE has no dispersion, so it binds large fragments too weakly. A star marks what is adsorbed. Each fragment is alone in its cell on a clean face, where a film that grows is crowded and rough. Energies are electronic, with no zero-point energy unless they say so. The slab is Ir96, with its lowest 64 atoms held, in a cell of 1.03 nm² by 27.5 Å, with a dipole correction. Its k-mesh is 2×2 shifted for structures and 3×3 shifted for energies, which are extrapolated from a Gaussian smearing of 0.2 eV. Each energy had a search for lower electronic states. rev-vdW-DF2's also tested for a magnet, and the other methods have spin only where it found one. Wavenumbers are with the slab held still, so by the reduced mass the stretch of a bond to one of its atoms is too low, by up to about half where that atom is much the lighter. Reactants and products are each at their lowest found, and apart, from runs that aren't among those timed here. Atoms count as bonded within 1.22 times the sum of their covalent radii plus 0.1 Å, and hollows of different stacking aren't told apart.", "search": "The learned potential PET-MAD began 18 scans and 40 guesses with the bonds half made, and refined the lowest, which it also tried at 24 other places. Another learned potential climbed from 32 copies of the lowest tops. DFT tried 4 of the lowest paths, and a lower one may exist. Moves between sites and conformers are taken to be faster than the step. One calculator jumped between all these structures, which is the likely cause of any warning on its trajectory's energy.", "known_errors": ["Against 15 barriers of small molecules on Ru, Rh, Ir and NiAl, derived from measurements (three are those of functionals that match molecular beams, one of them RPBE), the mean absolute error was 0.41 eV (46% of the mean size) in rev-vdW-DF2, 0.50 (55%) in r²SCAN+rVV10, 0.35 (39%) in optB88-vdW and 0.16 (18%) in RPBE. On average rev-vdW-DF2 put the 7 from the gas 0.56 eV (77%) too low, the 5 splittings on the surface 0.29 eV (31%) too low and the 3 recombinations 0.28 eV (22%) too high. In rev-vdW-DF2, 29 differences between them of over 0.2 eV (0.87 on average) were 58% off, and 86% had the right sign. So rev-vdW-DF2 missed our pass mark (0.2 eV and 25%, with differences under 50% off and 85% right in sign). RPBE met it. Trends between faces are barely tested. No measured case had a halogen, a precursor or a large ligand, or was on Mo or a silicide.", "A random 162 steps were searched again on PET-MAD alone, about three times as hard and from another seed. In rev-vdW-DF2 its top was over 0.1 eV lower (about 14% of a typical barrier) in 24, and that much higher in 11. Only 10 of the lower ones were converged saddles that lead to the products, and those were at most 0.5 eV lower.", "As a test of the program alone, VASP made r²SCAN+rVV10 single points on the same structures for 1099 steps of smaller fragments without spin. Its barriers differed from our DFT code's by a mean 0.004 eV (0.6% of their mean size), and by at most 0.03."], "outcome": "The top is a saddle that was converged on DFT's forces, with a negative curvature along its mode. DFT relaxations from its two sides gave the structures before and after it. Those could stop at 0.05 eV/Å, so either may be a shelf and no true minimum.", "top_above_the_reactants_eV": {"rev-vdW-DF2": 0.94, "r²SCAN+rVV10": 0.99, "optB88-vdW": 0.92, "RPBE": 0.92, "range": "0.07 eV, 7% of their mean size (0.07 eV without RPBE)"}, "reaction_energy_eV": {"rev-vdW-DF2": -0.19, "r²SCAN+rVV10": -0.2, "optB88-vdW": -0.25, "RPBE": -0.25, "range": "0.06 eV, 27% of their mean size (0.06 eV without RPBE)", "signs": "agree"}, "rates": {"about": "By transition-state theory, at kT/h over the highest in free energy of the top and the two sides, with no tunnelling, diffusion or count of equivalent paths. Where two fragments meet, a constant is per site, and is to be multiplied by both coverages. The adsorbate's atoms vibrate harmonically on a rigid slab, with imaginary modes and those under 50 cm⁻¹ raised to that, which understates the entropy of what is loosely bound.", "°C": [200, 300, 400], "forward": {"rev-vdW-DF2_zero_point_change_to_the_top_eV": -0.16, "rev-vdW-DF2_prefactor_over_the_top_at_300_°C_per_s": "1.3e+13", "log10_rate_constant_per_s": {"rev-vdW-DF2": [4.7, 6.2, 7.3], "r²SCAN+rVV10": [4.1, 5.8, 6.9], "optB88-vdW": [4.9, 6.4, 7.4], "RPBE": [4.9, 6.4, 7.5], "range": [0.8, 0.6, 0.6], "range_without_RPBE": [0.8, 0.6, 0.5]}}, "backward": {"rev-vdW-DF2_zero_point_change_to_the_top_eV": -0.05, "rev-vdW-DF2_prefactor_over_the_top_at_300_°C_per_s": "3.7e+12", "log10_rate_constant_per_s": {"rev-vdW-DF2": [1.1, 3.1, 4.5], "r²SCAN+rVV10": [0.3, 2.5, 4.0], "optB88-vdW": [0.5, 2.6, 4.1], "RPBE": [0.6, 2.7, 4.1], "range": [0.8, 0.6, 0.5], "range_without_RPBE": [0.8, 0.6, 0.5]}}}, "in_rev-vdW-DF2": {"apart": {"CCH2CHCCCH2CHC*": "C to 3 Ir (×2); C to 1 Ir (×2); C to 2 Ir (×2)", "CCHCH2CCCHCHC*": "C to 3 Ir (×2); C to 1 Ir (×2); C to 2 Ir", "H*": "H to 1 Ir"}, "along_the_path": {"before": {"eV_against_the_top_on_the_structures_mesh": -0.84, "parting_C11–H12_Å": 1.11, "bonded": "C to 3 Ir (×2); C to 1 Ir (×2); C to 2 Ir"}, "top": {"eV_against_the_top_on_the_structures_mesh": 0.0, "parting_C11–H12_Å": 1.44, "bonded": "C to 3 Ir (×2); C to 1 Ir (×2); C to 2 Ir; H to 1 Ir"}, "after": {"eV_against_the_top_on_the_structures_mesh": -0.85, "parting_C11–H12_Å": 2.83, "bonded": "C to 3 Ir (×2); C to 1 Ir (×2); C to 2 Ir; H to 1 Ir"}}, "at_the_top": {"bonds_to_the_slab_Å": {"C1–Ir(s)": [1.94, 2.02, 2.13], "C2–Ir(s)": [2.25], "C7–Ir(s)": [2.08, 2.19], "C8–Ir(s)": [2.03], "H12–Ir(s)": [1.86], "C14–Ir(s)": [1.95, 2.03, 2.05]}, "own_bonds_Å": {"C1–C2": 1.42, "C2–C4": 1.51, "C4–C7": 1.51, "C7–C8": 1.42, "C8–C9": 1.39, "C9–C11": 1.43, "C11–C14": 1.47}, "bader_charge_e": -0.8, "bader_charges_e": {"C1": -0.38, "C2": -0.05, "C4": 0.07, "C7": -0.18, "C8": -0.15, "C9": 0.0, "C11": -0.02, "C14": -0.35}, "work_function_eV": {"clean": 5.75, "with_it": 4.48}, "d_band_centre_of_the_bonded_atoms_when_clean_eV": -2.13, "largest_move_of_a_slab_atom_Å": 0.28, "wavenumbers_cm-1": "1139i 142 199 220 290 314 350 370 397 428 475 487 508 510 534 662 671 715 770 826 839 902 928 980 1018 1037 1119 1127 1154 1169 1239 1296 1305 1354 1356 1398 1476 2883 2952 3046 3051 3076", "structure_Å": "C1 0.00 0.00 1.37; C2 1.03 0.35 2.27; H3 0.97 1.28 2.85; C4 1.75 -0.84 2.84; H5 2.79 -0.60 3.14; H6 1.22 -1.19 3.75; C7 1.74 -1.92 1.78; C8 1.85 -3.32 1.95; C9 2.14 -4.23 2.97; H10 2.47 -3.93 3.97; C11 1.99 -5.60 2.58; H12 3.19 -6.09 1.93; H13 1.85 -6.40 3.31; C14 1.39 -5.71 1.25; Ir(s) 0.16 -1.70 0.28; Ir(s) -1.28 0.68 0.08; Ir(s) 1.56 0.75 0.12; Ir(s) 2.90 -1.69 0.07; Ir(s) 1.46 -4.04 0.10; Ir(s) 2.94 -6.45 0.13; Ir(s) 0.05 -6.46 0.06"}}, "run_times": ["a search for a fragment's poses with the learned potential PET-MAD (110 atoms): 613 s on 16 vCPUs (AMD EPYC).", "a search for a step's saddles with the learned potential PET-MAD (110 atoms): 641 s on 16 vCPUs (AMD EPYC).", "rev-vdW-DF2 search for a saddle and its ends in our DFT code, with the learned potential PET-MAD choosing the steps, 2 runs (110 atoms): 988 to 1,559 s each on 16 vCPUs (AMD EPYC).", "rev-vdW-DF2 relaxation of a slab in our DFT code (96 atoms): 58 s on 16 vCPUs (AMD EPYC).", "rev-vdW-DF2 single point on a slab in our DFT code, with a search for lower electronic states, 3 runs (96 to 110 atoms): 30 to 714 s each on 16 vCPUs (AMD EPYC).", "r²SCAN+rVV10 single point on a slab in our DFT code, with a search for lower electronic states, 2 runs (96 to 110 atoms): 194 to 206 s each on 16 vCPUs (AMD EPYC).", "optB88-vdW single point on a slab in our DFT code, with a search for lower electronic states, 2 runs (96 to 110 atoms): 52 to 118 s each on 16 vCPUs (AMD EPYC).", "RPBE single point on a slab in our DFT code, with a search for lower electronic states, 2 runs (96 to 110 atoms): 39 to 75 s each on 16 vCPUs (AMD EPYC).", "searches for saddles and their ends with a learned potential, and not DFT (110 atoms): 8 s on one shared H100.", "rev-vdW-DF2 force constants of an adsorbate by finite differences in our DFT code, 3 runs (110 atoms): 709 to 880 s each on 16 vCPUs (AMD EPYC)."]}